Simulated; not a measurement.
{"formula": "Rb2CeCu3F12", "space_group": "R-3m", "property": "magnetic ground state among collinear orders", "method": {"name": "r²SCAN+U (U = 3 eV on Cu)", "program": "dft", "known_error": "It can choose the wrong order, or give one to a crystal that really has none, and on three antiferromagnets of divalent Cu in our tests, r²SCAN with a U made the strongest coupling 1.3 to 1.9 times the measured one."}, "notes": ["The moments are spins alone, and a site's is that within a sphere whose radius is about 0.4 of its atom's shortest bond.", "A label such as F1 counts that element's sites, in the structure's order.", "In our tests on five chlorides and bromides, the gap in r²SCAN with a U was up to 1.5 eV too narrow. We have tested no fluoride, whose gap may be several eV too narrow."], "caution": "Some of these results are doubtful; see the notes after them.", "values": {"magnetic_order": "ferrimagnetic", "kind_of_order_is_decided_in_this_method": true, "net_moment_μB_per_formula_unit": 1.0, "magnetisation_T": 0.041, "site_moments_μB": {"Cu": [0.8, -0.79], "F1": [0.08, 0.0]}, "list_of_orders": [{"order": "spins opposed in 2/3 of the Cu–Cu pairs at 3.59 Å, 2/3 at 6.22 Å and 1/3 at 6.74 Å", "energy_meV_per_magnetic_atom": -23}, {"order": "the ground state's order (spins opposed in 2/3 of the Cu–Cu pairs at 3.59 Å, 2/3 at 6.22 Å and 2/3 at 6.74 Å)", "energy_meV_per_magnetic_atom": -23}, {"order": "spins opposed in 2/3 of the Cu–Cu pairs at 3.59 Å, 1/3 at 6.22 Å and 1/3 at 6.74 Å", "energy_meV_per_magnetic_atom": -23}, {"order": "spins opposed in 2/3 of the Cu–Cu pairs at 3.59 Å, 1/3 at 6.22 Å and 2/3 at 6.74 Å", "energy_meV_per_magnetic_atom": -23}, {"order": "parallel spins", "energy_meV_per_magnetic_atom": 0}]}, "structure": {"cell": {"a": 7.186, "c": 19.281}, "sites": [["Rb", "6c", 0, 0, 0.3934], ["Ce", "3a", 0, 0, 0], ["Cu", "9d", 0.5, 0, 0.5], ["F", "18h", 0.1297, 0.8703, 0.1563], ["F", "18h", 0.1594, 0.8406, 0.9516]], "relaxed_in": "r²SCAN+U (U = 3 eV on Cu)", "starting_structure": "a calculated one from the Alexandria database"}, "ground_state": {"method": "r²SCAN+U", "program": "dft", "energy_above_hull_meV_per_atom": 51}, "notes_on_the_results": {"notes": ["By their coarse meshes of k-points, the list's energies can be several meV off.", "Spins are opposed in 2/3 of the Cu–Cu pairs at 3.59 Å. The pairs that F bridges at over 140° are Cu–F–Cu at 3.59 Å (142°), 2/3 opposed.", "This is the lowest state found from eight collinear starts. The list's distances and energies, per Cu, are from rougher runs with fewer k-points, on the structure relaxed from parallel spins. With the two compared states relaxed and with the full k-points, this state lies 24 meV per Cu below parallel spins. The order that is lowest in the list has no final run to set against this one, so the pattern of the opposed spins is in doubt. The list leaves out further states, from −12.2 up.", "In its magnetic order, a distortion shifts atoms by up to 0.02 Å, which is averaged out in the structure that is given.", "The electrons with a U may settle in several states, and this is the lowest that a search found in this cell."]}}